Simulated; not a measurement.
{"formula": "Ba3Pd9Sn2", "space_group": "Immm", "property": "Mössbauer parameters", "of": {"nucleus": "119Sn"}, "method": {"name": "r²SCAN", "program": "dft", "known_error": "In our tests its isomer shifts missed 27 measured ones by 0.12 mm/s on average, and its splittings were typically a quarter off, and too large for tin(II)."}, "notes": ["The parameters are for atoms at rest. Velocities are for the γ ray of 23.87 keV. The splitting has the sign of eQVzz, for the excited level's tabulated quadrupole moment Q of −132 mb (Stone, IAEA, INDC(NDS)-0833, 2021).", "The isomer shift is against CaSnO₃ or SnO₂, from the density at the nucleus by a straight line that is fitted to the measured shifts of 27 sites. How well it ranks similar crystals hasn't been tested.", "Spin–orbit coupling is left out, which can move the gradients at and beside Sn. In our tests it moved some heavy elements' by next to nothing, and Bi's in Bi₂Se₃ by over half."], "structure": {"cell": {"a": 4.455, "b": 10.621, "c": 13.687}, "sites": [["Ba", "2a", 0, 0, 0], ["Ba", "4i", 0, 0, 0.2934], ["Pd", "2d", 0.5, 0, 0.5], ["Pd", "8l", 0, 0.2738, 0.1047], ["Pd", "8l", 0, 0.296, 0.3021], ["Sn", "4h", 0, 0.2024, 0.5]], "relaxed_in": "r²SCAN", "starting_structure": "a calculated one from the Alexandria database"}, "values": {"sites": {"Sn": {"isomer_shift_mm_per_s": 1.73, "quadrupole_splitting_mm_per_s": -1.12, "Vzz_1e21_V_per_m2": 12.6, "asymmetry": 0.68, "Vzz_axis": "along b"}}}, "ground_state": {"method": "r²SCAN", "program": "dft", "energy_above_hull_meV_per_atom": 86, "magnetic_order": "none"}, "notes_on_the_results": {"notes": ["By Löwdin's projections, Sn's valence shell holds 1.35 s and 2.70 p electrons, of which the p orbital along the axis of Vzz holds 0.89 electrons, and the two across it 0.91 each on average. These counts move charge from anions to cations, so they compare only between sites with like neighbours, and to about 0.03 electron. In our tests an imbalance of under 0.2 electron followed the gradient poorly. In a few test crystals an s electron was worth about +3.6 mm/s of shift, and a p electron −0.4."]}, "run_times": {"this_property": ["r²SCAN single point with electric field gradients, 2 runs (14 atoms): 21 s (288 k-points) and 45 s (576 k-points) on 16 vCPUs (Intel Xeon).", "r²SCAN single point (14 atoms, 288 k-points): 28 s on 16 vCPUs (Intel Xeon).", "Together these used 25 vCPU-minutes."]}}